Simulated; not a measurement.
{"formula": "LiSi2N3", "space_group": "Cmc2_1", "property": "point defect", "of": {"defect": "Si on N's site", "site": ["N", "4a", 0, 0.2255, 0.5666]}, "method": {"name": "r²SCAN supercell at one k-point, searched from several starting structures in PBEsol, relaxed in VASP, given its energies by single points in our DFT code, corrected for its size, and set against HSE06's band edges", "program": "VASP 6.6.1 for the supercells' structures, with our DFT code for their energies, our DFT code for the band edges and the permittivity, our DFT code for the search for higher spins, and pydefect 0.10.1 for the correction", "known_error": "This sort of defect wasn't checked systematically, but donors' levels deeper than 0.1 eV were 0.4 eV from measured ones on average, and anion vacancies' 0.6 eV; formation energies were 0.5 eV off for Schottky and Frenkel pairs, nearly all in halides, and a like calculation of neutral oxygen vacancies was 0.8 eV off. All those tests but the oxygen vacancies' had VASP's energies for the supercells, and not our DFT code's. For those energies the cells weren't relaxed again in our DFT code, which would usually change the energies only slightly. A capture's relaxation and emission peak are more sensitive to that."}, "notes": ["The remaining notes are on the crystal's structure and ground state.", "The gap in r²SCAN is typically 20 to 30% too narrow, by our tests."], "structure": {"cell": {"a": 9.206, "b": 5.286, "c": 4.778}, "sites": [["Li", "4a", 0, 0.159, 0], ["Si", "8b", 0.1658, 0.3366, 0.4875], ["N", "4a", 0, 0.2255, 0.5666], ["N", "8b", 0.1981, 0.3606, 0.126]], "relaxed_in": "r²SCAN", "starting_structure": "a calculated one from the Materials Project"}, "values": {"host_band_gap_eV": 6.51, "stable_charges": [3, 2, 1, 0, -1], "further_charges_may_be_stable": true, "transition_levels": [{"charges": "+3/+2", "above_valence_band_eV": null, "below_conduction_band_eV": null}, {"charges": "+2/+1", "above_valence_band_eV": 1.82, "below_conduction_band_eV": 4.69}, {"charges": "+1/0", "above_valence_band_eV": null, "below_conduction_band_eV": null}, {"charges": "0/-1", "above_valence_band_eV": 3.51, "below_conduction_band_eV": 3.0}], "formation_energy_with_fermi_level_at_valence_band_top_eV": {"+3": null, "+2": null, "+1": null, "0": 4.79, "-1": 8.3}, "formation_energy_with_fermi_level_in_mid_gap_eV": 4.79, "growth_for_these_energies": {"favours_the_defect": "most", "chemical_potentials_from_elements_at_0_K_eV": {"Si": 0.0, "N": -2.51}, "in_equilibrium_with": ["elemental Si", "solid LiSi from the Materials Project"]}, "opposite_growth": {"chemical_potentials_from_elements_at_0_K_eV": {"Si": -2.05, "N": -1.03}, "in_equilibrium_with": ["N₂ gas at 1000 K and 1 bar", "solid Li₂SiN₂ from our own calculations"], "adds_to_formation_energy_eV": 3.53}, "unpaired_electrons": {"+3": null, "+2": null, "+1": null, "0": 1, "-1": 0}, "capture_of_a_carrier": {"charge_before": -1, "captures": "hole", "zero_phonon_line_eV": 3.51, "relaxation_energy_eV": 0.62, "mean_phonon_energy_meV": 88, "huang_rhys_factor": 7.0, "classical_barrier_to_nonradiative_capture_eV": 3.37, "emission_peak_if_radiative_eV": 2.89, "emission_width_at_300_K_eV": 0.57}}, "ground_state": {"method": "r²SCAN", "program": "our DFT code", "energy_above_hull_meV_per_atom": 0, "magnetic_order": "none"}, "notes_on_the_results": {"notes": ["Charges from +3 to −1 were calculated, in a supercell of 96 atoms whose images lie 10.6 Å apart. There, at one mean-value k-point, away from Γ, VASP relaxed 16 defect structures with PBEsol, and then, with r²SCAN, the best at each charge that the defect held. A relaxation stops, often at its first step in the second functional, once it is predicted to gain under 4 meV more in the first or 8 meV in the second, and that gain is counted. One that runs out of steps may have up to 50 meV left. The size correction (after Kumagai and Oba) uses a static permittivity of 7.7 to 9.5 by axis. Of two sites it is on the one that is lowest at a charge of −1, by 0.60 eV in PBEsol. Its other charges were started only there, and on another site its levels may differ.", "Aligned by the mean electrostatic potential, HSE06's valence-band top lies 0.67 eV below r²SCAN's, and its conduction-band bottom 0.09 eV above r²SCAN's, whose gap is 5.75 eV with the supercell's settings. Unless it is said below, a deep level stays put while those edges move, so its depth changes by that edge's shift.", "The formation energies and levels are from single points in our DFT code with r²SCAN, at the same k-point, on the structures that VASP relaxed: the perfect cell's and the defect's at charges of +3, +2, +1, 0 and −1. The elements' energies are our DFT code's too, as the chemical potentials are. The structures, the spins, the orbitals that decide which states count and the relaxation that follows a capture are VASP's. So are r²SCAN's own gap and band edges above, and the energy by which the perfect crystal traps a carrier, which therefore compares only roughly with the energies here.", "At a charge of −1, it has 2 Si at 2.11 Å and 2 Li at 2.24 to 2.32 Å, where N had 2 Si at 1.68 Å and 2 Li at 2.06 to 2.10 Å, and lies 0.6 Å off the site. At a charge of 0, with one unpaired electron and 53% of the atoms' spin on one Si, it has 2 Si at 2.16 Å and 2 Li at 2.27 to 2.41 Å, where N had 2 Si at 1.68 Å and 2 Li at 2.06 to 2.10 Å, and lies 0.5 Å off the site. At a charge of +1, with two unpaired electrons and 50% of the atoms' spin on one Si, it has 2 Si at 2.17 Å and 2 Li at 2.36 to 2.41 Å, where N had 2 Si at 1.68 Å and 2 Li at 2.06 to 2.10 Å, and lies 0.5 Å off the site. At a charge of +2, with one unpaired electron and 57% of the atoms' spin on one Si, it has 1 N at 1.94 Å, 2 Si at 2.29 Å and 1 Li at 2.32 Å, where N had 2 Si at 1.68 Å and 2 Li at 2.06 to 2.10 Å (of which 1 Li is now 2.41 Å away), and lies 0.8 Å off the site, and 2 Li atoms have moved 0.7 to 0.8 Å away from the defect's site. At a charge of +3, it has 1 N at 1.83 Å, where N had 2 Si at 1.68 Å and 2 Li at 2.06 to 2.10 Å (of which 2 Li are now 2.39 to 2.45 Å away and 2 Si are now 2.34 Å away), and lies 0.8 Å off the site, and 2 Li atoms have moved 0.8 to 1.0 Å away from the defect's site.", "Where a closed shell's last filled and first empty orbitals lay close in energy and were at least partly localised, our DFT code relaxed it in r²SCAN both without spin and as a triplet. For the charge of +1, where they lay 0.84 eV apart, the triplet was then relaxed in VASP too, and there it lies 0.19 eV lower than the closed shell, and so takes its place. No state with opposed spins and no net moment was sought.", "At a charge of −1 the defect can capture a hole from the valence-band top, which frees 3.51 eV. The atoms then move, by 1.0 amu^½ Å in mass-weighted distance, and give 0.62 eV to phonons, so the emission peaks at 2.89 eV. Of that relaxation, 0.26 eV is the correction for the cell's size, mostly for the ions' polarisation beyond it. The motion and its forces are only those within the cell. By the forces that set off that motion, the phonons' mean energy is 88 meV, and so the Huang–Rhys factor is 7.0. That makes the band 0.55 eV wide at half its height in the cold, and 0.57 eV at 300 K. The two states' parabolas cross 3.4 eV up, which is the classical barrier to capture without light. Any error in HSE06's gap passes into these energies. Stiff modes rule the phonons' mean energy, so the Huang–Rhys factor is a lower bound. The hole is taken from its band's edge, though by this method it first traps itself in this crystal, by 0.36 eV, which would lower the zero-phonon line by as much. In our tests in GaN, this method's emission peaks were 0.15 to 0.9 eV too low.", "A separate search, for the crystal's doping limits, found this defect lower, with a formation energy at the valence-band top of −1.42 eV at a charge of +5 and 20.83 eV at −3 (for a charged state, that is VASP's energy plus the two codes' difference in this study), though perhaps on another site. So a stable charge or a level may be missing or wrong here.", "N₂ is taken as no richer than at 1000 K and 1 bar, and all else is at 0 K. With the Fermi level near enough to the valence-band top its energy is below zero, so it would form until it had pushed the Fermi level back.", "The size correction reaches 2.4 eV, so the energy at a charge of +3 is less sure. Each charge's spin was chosen at a k-point that splits degenerate levels, and in PBEsol unless another came close there or a triplet was run as above, so a higher one may be the true one. Only the nearest neighbours are listed, so longer bonds may be left out. HSE06 often makes so wide a gap too narrow, by a few tenths of an eV or, in the widest, by over 2 eV, so levels may lie further from one edge or both than is given, and one just inside the true gap may be missed. The edges' error also passes into the formation energies of charged states, and of those with a shallow or localised carrier.", "With two or more holes, this defect may have a lower structure than the search found, since the atoms around it can then bond or move in more ways than were tried. So the values that this is likeliest to change aren't given, and the others are for the structures that were found."]}, "run_times": {"this_property": ["Our DFT code, r²SCAN single point (12 atoms, 96 k-points): 4 s on 4 vCPUs (Intel Xeon 6975P-C).", "Our DFT code, HSE06 single point with band energies (12 atoms, 48 k-points, bands at 6 k-points): 32 s on 16 vCPUs (AMD EPYC).", "Our DFT code, r²SCAN single point with band energies (12 atoms, 216 k-points, bands at 4 k-points): 13 s on 4 vCPUs (Intel Xeon).", "Our DFT code, r²SCAN DFPT Γ-point phonons, permittivity and Born charges with their ground state (12 atoms, 96 k-points, further k-points of its own for the field's response): 46 s on 4 vCPUs (Intel Xeon 6975P-C).", "pydefect, finite-size charge corrections, 20 runs: 2 to 4 s each on 4 vCPUs, summing to 49 s.", "Our DFT code, r²SCAN relaxation of a supercell's atoms, to compare its spins, 2 runs (96 atoms, 1 k-point): 31 s (2 steps) and 11 min (spin-polarised, 7 steps) on 4 vCPUs (Intel Xeon).", "Our DFT code, r²SCAN single point, 6 runs (96 atoms, 1 k-point): from 29 s (charged cell) to 88 s (spin-polarised, charged cell) on 4 vCPUs (Intel Xeon), summing to 5.2 min.", "Its runs, timed or not, include those on the perfect crystal, and any on an element, but not those behind its hull of competing phases."]}}